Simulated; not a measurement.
{"formula": "Sr2NiIr3Sb4", "space_group": "P-4m2", "property": "plasma frequency and Fermi velocity", "method": {"name": "r²SCAN", "program": "The DFT code and BoltzTraP2 26.3.1", "known_error": "In our tests on 28 metals, its plasma frequencies missed the measured ones by 13% in the median and were mostly too high, most of all in the magnets Fe and FeSn, at 1.7 and 2.6 times the measured."}, "notes": ["BoltzTraP2 interpolated the bands from 600 irreducible k-points. The sums over the Fermi surface are at 300 K, without spin–orbit coupling. The plasma frequency is Drude's, unscreened. All electrons are taken to have one mean free path λ, which isn't calculated. Correlations that make electrons heavier are left out."], "values": {"plasma_frequency_eV": 3.83, "rms_fermi_velocity_1e5_m_per_s": 4.72, "resistivity_times_mean_free_path_1e-16_ohm_m2": 17.0, "lowest_plasma_frequency_eV": 2.49, "highest_plasma_frequency_eV": 4.34, "resistivity_times_mean_free_path_along_best_axis_1e-16_ohm_m2": 12.8, "resistivity_times_mean_free_path_along_worst_axis_1e-16_ohm_m2": 50.4}, "structure": {"cell": {"a": 4.608, "c": 10.366}, "sites": [["Sr", "2g", 0, 0.5, 0.2461], ["Ni", "1a", 0, 0, 0], ["Ir", "1b", 0.5, 0.5, 0], ["Ir", "2g", 0, 0.5, 0.6226], ["Sb", "1c", 0.5, 0.5, 0.5], ["Sb", "1d", 0, 0, 0.5], ["Sb", "2g", 0, 0.5, 0.8766]], "relaxed_in": "r²SCAN", "starting_structure": "a calculated one from the Alexandria database"}, "ground_state": {"method": "r²SCAN", "program": "dft", "energy_above_hull_meV_per_atom": 40, "magnetic_order": "none"}, "notes_on_the_results": {"notes": ["The plasma frequency is 4.34 eV in the ab plane and 2.49 along c, with a root mean square of 3.83. On their own k-mesh, these sums have 0.55 states per eV and atom at the Fermi level.", "The resistivity times λ is 12.8 × 10⁻¹⁶ Ω m² in the ab plane and 50.4 along c, with a harmonic mean of 17.0."]}, "run_times": {"this_property": ["r²SCAN single point with band energies (10 atoms, 196 k-points, bands at 42 k-points): 16 s on 4 vCPUs (AMD EPYC).", "r²SCAN single point with band energies, 6 runs (10 atoms, 196 k-points): from 18 s (bands at 105 k-points) to 42 s (bands at 320 k-points) on 16 vCPUs (AMD EPYC), summing to 3.1 min.", "BoltzTraP2, band interpolation and Boltzmann transport, 4 runs (10 atoms, 7 bands): from 6 s (42 irreducible k-points) to 7 s (600 irreducible k-points) on 4 vCPUs (AMD EPYC), summing to 25 s.", "Together these used 52 vCPU-minutes."]}}